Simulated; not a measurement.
{"formula": "CeCoFe2O6", "space_group": "Pnn2", "property": "relaxed structure and formation energy", "method": {"name": "r²SCAN+U (U = 1 eV on Ce, 2.3 eV on Co and 2.5 eV on Fe)", "program": "dft", "known_error": "On oxides and halides of Ce and uranium in our tests, it missed measured formation enthalpies by 0.04 eV per atom on average."}, "notes": ["The hull is built from a list of measured and predicted phases of these elements, in the same method. Most of those were relaxed by a learned potential and then loosely by DFT, which in a few left the potential's cell as it was.", "The energies of the metals with a U, and of O₂, F₂ and Cl₂, each have a shift that is fitted to measured formation enthalpies.", "A label such as Fe1 counts that element's sites, in the structure's order.", "The formation energy is relative to Ce's fitted energy, Co's fitted energy, Fe's fitted energy and O₂'s fitted energy.", "Our list of phases has no other structure of this formula, so none was compared.", "In our tests on oxides, the gap in r²SCAN with a U missed measured ones by 0.5 eV on average, and was about as often too wide as too narrow.", "r²SCAN+U can choose the wrong magnetic order, or give one to a crystal that really has none."], "caution": "Some of these results are doubtful; see the notes after them.", "values": {"formation_energy_eV_per_atom": -2.06, "energy_above_hull_meV_per_atom": 190, "band_gap_eV": 1.56, "gap_is_direct": false, "least_direct_gap_eV": 1.57, "density_g_per_cm3": 5.62, "volume_Å3_per_atom": 12.02, "magnetic_order": "ferrimagnetic", "kind_of_order_is_decided_in_this_method": true, "net_moment_μB_per_formula_unit": 3.0, "dimensions_of_bonding": 3, "is_polar": true, "nearest_neighbours_Å": {"Fe–O": 1.93, "Co–O": 2.01, "Ce–O": 2.17}, "neighbours": {"Ce": "6 O (2 at 2.17, 2 at 2.27 and 2 at 2.33 Å) [CeO₆ octahedron, angles 80 to 101°]", "Co": "6 O (2 at 2.01, 2 at 2.06 and 2 at 2.28 Å) [CoO₆ octahedron, uneven bonds, angles 77 to 118°]", "Fe1 and Fe2": "6 O at 1.93 to 2.21 Å [FeO₆ octahedron, uneven bonds, angles 70 to 123°]", "O1": "1 Co at 2.01 Å, 2 Fe at 2.06 and 2.21 Å and 1 Ce at 2.17 Å", "O2 and O3": "2 Fe at 1.93 to 2.09 Å, 1 Co at 2.06 to 2.28 Å and 1 Ce at 2.27 to 2.33 Å"}, "shortest_distances_of_other_pairs_Å": {"Co–Fe": 2.65, "Ce–Fe": 3.2, "Fe–Fe": 3.42, "Ce–Co": 3.44}, "lowest_mixture_of_other_formulas": [{"formula": "CoFe2O4", "space_group": "Imma", "share_of_atoms": 0.7, "formation_energy_eV_per_atom": -1.6, "structure_is_from": "the Materials Project"}, {"formula": "CeO2", "space_group": "Fm-3m", "share_of_atoms": 0.3, "formation_energy_eV_per_atom": -3.768, "structure_is_from": "the Materials Project"}], "energy_above_that_mixture_meV_per_atom": 190}, "structure": {"cell": {"a": 5.079, "b": 5.4, "c": 8.769}, "sites": [["Ce", "2a", 0, 0, 0], ["Co", "2a", 0, 0, 0.3928], ["Fe", "2b", 0, 0.5, 0.1957], ["Fe", "2b", 0, 0.5, 0.8052], ["O", "4c", 0.1982, 0.3562, 0.0108], ["O", "4c", 0.2302, 0.8158, 0.2], ["O", "4c", 0.236, 0.2942, 0.3335]], "relaxed_in": "r²SCAN+U (U = 1 eV on Ce, 2.3 eV on Co and 2.5 eV on Fe)", "before_relaxation": {"source": "a calculated one from the Alexandria database", "space_group": "P2_1/c", "cell": {"a": 5.435, "b": 5.147, "c": 9.725, "beta": 118.55}, "sites": [["Ce", "2a", 0, 0, 0], ["Co", "2d", 0.5, 0, 0.5], ["Fe", "4e", 0.3066, 0.025, 0.7955], ["O", "4e", 0.0247, 0.7378, 0.3122], ["O", "4e", 0.3662, 0.1811, 0.0208], ["O", "4e", 0.3906, 0.6787, 0.1484]]}}, "notes_on_the_results": {"notes": ["DFT reaches this structure both by itself and after a learned potential has taken the relaxation's first steps. No distortion of lower symmetry was looked for, except any that an order of spins or orbitals brings, so the crystal may be unstable against one.", "The crystal's relaxation began in space group P2_1/c with 20 atoms in the primitive cell, and didn't keep that symmetry.", "Through its 6 O, Ce shares edges with 1 Co and 4 Fe, and corners with 4 Co and 4 Fe. Through its 6 O, Co shares faces with 2 Fe, edges with 1 Ce and 2 Fe, and corners with 4 Ce and 2 Fe. Through its 6 O, Fe1 shares edges with 2 Ce, 2 Co and 1 Fe, and corners with 2 Ce, 2 Co and 4 Fe (Fe–O–Fe 136 to 147°). Through its 6 O, Fe2 shares faces with 2 Co, edges with 2 Ce and 1 Fe, and corners with 2 Ce and 4 Fe (Fe–O–Fe 136 to 147°).", "Occupations of the f and d shells' natural orbitals, out of 1 for each spin, with U = 1 eV on Ce and 2.3 eV on Co and 2.5 eV on Fe: Ce, majority 0.16, 0.10, 0.09, 0.05, 0.04, 0.03, 0.00 and minority 0.15, 0.10, 0.09, 0.04 × 2, 0.02, 0.00; Co, majority 1.00, 0.99 × 4 and minority 0.99, 0.96, 0.14, 0.12, 0.06; Fe2, majority 1.00 × 2, 0.99 × 3 and minority 0.26, 0.25, 0.17, 0.11, 0.08; Fe1, majority 1.00, 0.99 × 4 and minority 0.27, 0.26, 0.10, 0.09, 0.08.", "The electrons with a U may settle in several states, and this is the lowest that a search found in this cell.", "The band gap is indirect, from a point near k = (0.5, 0.5, 0.17) to the zone-boundary point k = (0.5, 0.5, 0.5). At their nearest, the two edges' k-points lie 0.24 Å⁻¹ apart. Both edges of the gap belong to the minority spin. The least direct gap within one spin lies at the zone-boundary point k = (0.5, 0.5, 0.5). Here k is in the reciprocal axes of the conventional cell."]}, "run_times": {"relaxation_and_ground_state": ["The learned potential PET-OMat, first guess at the structure, which DFT may not use (20 atoms): 7 s on 4 vCPUs (Intel Xeon).", "r²SCAN+U single point, 41 runs (20 atoms): from 13 s (36 k-points, light settings) to 79 s (36 k-points, spin-polarised, light settings) on 4 vCPUs (AMD EPYC), summing to 28 min.", "r²SCAN+U single point, 68 runs (spin-polarised): from 18 s (20 atoms, 36 k-points, light settings) to 7.5 min (40 atoms, 24 k-points, light settings) on 16 vCPUs, summing to 1.9 h.", "r²SCAN+U single point (40 atoms, 60 k-points, spin-polarised, light settings): 2.0 min on 32 vCPUs (AMD EPYC).", "r²SCAN+U search for the lowest filling of the orbitals, 4 runs (20 atoms, 12 k-points, spin-polarised, light settings): 27 s to 6.2 min each on 4 vCPUs (AMD EPYC), summing to 13 min.", "r²SCAN+U relaxation, 17 runs (20 atoms, spin-polarised): from 1.7 min (36 k-points, 6 steps) to 9.0 min (36 k-points, 16 steps) on 16 vCPUs, summing to 59 min.", "r²SCAN+U relaxation, with its SCF unconverged (20 atoms, 36 k-points, spin-polarised): 65 s on 16 vCPUs (AMD EPYC).", "r²SCAN+U single point with band energies, 3 runs (20 atoms, 150 k-points, spin-polarised): from 62 s (bands at 17 k-points) to 71 s (bands at 10 k-points) on 16 vCPUs (AMD EPYC), summing to 3.4 min.", "Together these used 51 vCPU-hours."]}}